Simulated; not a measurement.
{"formula": "Ag2PbSeS", "space_group": "I4cm", "property": "electric field gradients and quadrupole couplings", "method": {"name": "r²SCAN+rVV10", "program": "dft", "known_error": "In our tests on 74 crystals, 83 quadrupole couplings of various elements lay typically 10% from the measured ones, and within 25% four times in five, though small ones can be far off."}, "notes": ["The gradients are for atoms at rest. Vzz is the tensor's principal value of largest size. A coupling is the size of eQVzz/h, for the isotope's tabulated quadrupole moment Q (Stone, IAEA, INDC(NDS)-0833, 2021).", "Spin–orbit coupling is left out, which can move the gradients at and beside Pb. In our tests it moved some heavy elements' by next to nothing, and Bi's in Bi₂Se₃ by over half.", "We haven't compared a gradient at Pb with measurement, so the known error doesn't cover it.", "The remaining notes are on the crystal's structure and ground state.", "The ground state's two gaps alone don't show whether spin–orbit coupling has inverted the bands.", "r²SCAN+rVV10 puts Cu's and Ag's filled d levels too high, so such a compound's gap is typically 0.6 to 1.1 eV too narrow, and can close.", "With spin–orbit coupling a gap in r²SCAN+rVV10 is usually too narrow, unless the bands are inverted, so it needn't be nearer the real one than the gap without."], "values": {"sites": {"Ag": {"Vzz_1e21_V_per_m2": 14.2, "asymmetry": 0.19}, "Pb": {"Vzz_1e21_V_per_m2": -12.4, "asymmetry": 0.0}, "Se": {"Vzz_1e21_V_per_m2": -6.9, "asymmetry": 0.48}, "S": {"Vzz_1e21_V_per_m2": 2.33, "asymmetry": 0.0, "Vzz_axis": "along c (towards a neighbouring Pb)", "isotope": "33S", "quadrupole_coupling_size_MHz": 3.91, "highest_NQR_line_MHz": 1.96}}}, "structure": {"cell": {"a": 6.151, "c": 12.676}, "sites": [["Ag", "8c", 0.1657, 0.6657, 0], ["Pb", "4a", 0, 0, 0.2048], ["Se", "4b", 0.5, 0, 0.1814], ["S", "4a", 0, 0, 0.4173]], "relaxed_in": "r²SCAN+rVV10", "starting_structure": "a calculated one from the Alexandria database"}, "ground_state": {"method": "r²SCAN+rVV10", "program": "dft", "energy_above_hull_meV_per_atom": 54, "magnetic_order": "none"}, "notes_on_the_results": {"notes": ["By Löwdin's projections, S's p orbital along the axis of Vzz holds 1.52 electrons, and the two across it 1.68 each on average. These counts move charge from anions to cations, so they compare only between sites with like neighbours, and to about 0.03 electron. In our tests an imbalance of under 0.2 electron followed the gradient poorly."]}, "run_times": {"this_property": ["r²SCAN+rVV10 single point with electric field gradients (10 atoms, 144 k-points): 43 s on 4 vCPUs (Intel Xeon).", "r²SCAN+rVV10 single point (10 atoms, 144 k-points): 77 s on 4 vCPUs (Intel Xeon).", "Together these used 8.0 vCPU-minutes."]}}